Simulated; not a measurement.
{"material": "amorphous SiO₂/largely crystalline HfO₂ with an oxide layer of 75% Na and 25% Ta", "family": "dipole layers between amorphous silica and largely crystalline hafnia", "design": {"dopant": "Na", "codopant": "Ta", "share": 25}, "added_cations_1e14_per_cm2": {"Na": 5.44, "Ta": 1.81}, "method": "Learned potentials made this structure. NEP89 quenched the two films, and PET-MAD relaxed them, and then, with every mass set to 25 u, melted the middle of the stack at 5000 K, held it at 3200 K for 4.5 ps, cooled it to 1400 K in 9 ps and then to 100 K, and relaxed it. r²SCAN in our DFT code at 500 eV (PAW, Γ point, dipole correction) then relaxed it for up to 12 steps, towards 0.12 eV/Å. Atoms tagged 0 stayed where the potentials put them, and those tagged 2 moved as one body. The undoped stacks' and crystalline oxides' values were calculated beforehand in our DFT code, with the same PAW files. A threshold shift is the vacuum step of a blank, which is the same stack with a layer of HfO₂, less this stack's.", "check_against_measurements": {"summary": "This method missed its check against measured shifts twice. At first, against the stack with no layer, only three of La, Al, Y, Mg and Sc had the right sign, where four were asked. The blank was brought in after that, and Ti, Ta, Sr and three lanthanides were tried, the last with Y standing in for them in the melt. Differences between layers were then 0.32 V off (root mean square), where 0.25 was allowed and predicting no change gives 0.44. Against the blank, ten of the 11 shifts were too negative, and two of the three measured as positive weren't reproduced. The most negative shift was about twice the largest reported for it, and for the four new elements with negative measured shifts, differences were no better than predicting none. So the check supports a large change's direction, and not its size. Most measured doses are unknown, and two values are inferred from abstracts. The other elements, and the gap, thickness and energy, are unchecked.", "properties": {"threshold shift": {"bar": "missed, with differences between layers 0.32 V off, where 0.25 was allowed and predicting no change gives 0.44, and two of three measured positive shifts not reproduced", "least_change_taken_as_resolved": "0.75 V"}}}, "limits": "There is no silicon channel, gate metal or fixed charge, and the layer was put at the interface by hand. The potentials have no explicit long-range electrostatics. PET-MAD's energies favour large dipoles more than r²SCAN's do, so it probably exaggerates differences between layers. The slab's free faces can set its gap. The melt's height is fixed by an assumed volume for each oxide, which the added thickness mostly repeats.", "zero_of_the_shifts": "The blank only adds HfO₂ to HfO₂, which should shift nothing, yet its vacuum step lies 0.26 ± 0.05 V from that of the stack with no layer, for an unknown cause. So the zero of these shifts is unsure by about that much, and those from the blank were mostly more negative than the measured ones.", "cells": 127, "threshold_shift_V": {"mean": -1.334, "standard_error": 0.088}, "added_thickness_angstrom": {"mean": 1.985, "standard_error": 0.023}, "slab_gap_r2SCAN_plus_HSE06_opening_eV": {"mean": 4.646, "standard_error": 0.071}, "energy_per_cation_from_crystalline_oxide_eV": {"mean": -0.975, "standard_error": 0.033}, "single_cells_shifts_V": [-0.52, -0.87, -1.58, -2.14, -1.76, -1.18, -1.68, -0.17, -0.36, -2.13, -1.64, -0.87, -0.89, -3.75, -1.4, -1.45, -0.91, -2.14, -0.56, 0.29, -2.57, -1.04, -0.9, -0.68, -0.94, -0.65, -4.3, -1.19, -1.93, -0.59, -0.59, -3.3, -2.88, -1.72, -0.19, -3.53, -1.24, -1.05, -0.29, -1.56, -0.53, -0.08, -0.78, -1.87, -1.94, -0.91, 0.73, -1.38, -0.78, -2.24, -2.12, -0.59, -2.08, -0.77, -1.31, -2.14, -0.95, -1.08, -1.41, -1.72, -3.88, -1.77, -1.23, -1.44, -0.6, -1.13, -1.37, -1.36, -2.54, 0.08, -0.11, -0.81, -1.09, 0.1, -2.22, -2.49, -1.2, -1.81, -3.05, -1.52, -1.42, -1.41, -0.84, -1.44, -1.06, -1.53, -2.62, -0.3, -0.63, -1.78, -2.19, -0.95, -0.98, -0.13, -1.43, 1.37, -2.38, -0.9, 0.61, -2.46, -1.4, -1.26, -0.78, -1.33, -0.46, -2.1, -0.63, -3.17, -0.65, -2.5, -1.58, -1.49, -1.86, -3.55, -0.17, -1.19, -0.66, -4.02, -0.22, -0.89, -1.83, -1.2, 0.07, -0.59, 0.31, -2.18, -1.37], "report": "Means over 127 cells, each ± its standard error. Of its oxygens, 54% also bind Si and 54% Hf. Its depths have a standard deviation of 2.4 Å.\nTa: effective coordination number 4.8, with Ta–O bonds of 1.93 Å. Of its oxygens, 27% also bind Si and 66% Hf. Its depths have a standard deviation of 1.6 Å.\nAgainst the stack with no layer, Si–O–Si bridges change by −0.3 ± 0.2 a cell, and oxygens on just one Si by +0.9 ± 0.3. Against the blank, whose HfO₂ itself opens about two bridges, they change by +1.7 ± 0.2 and −3.2 ± 0.4.\nThickness added to the stack with no layer: +1.98 ± 0.02 Å. The melt was held 2.00 Å taller, by an assumed 27.6 Å³ for each added cation with its oxygen, so this thickness mostly repeats an input.\nGap of the whole slab: 4.65 ± 0.07 eV, against 5.09 in the blank. It is r²SCAN's mean of 3.60 eV, plus the 1.05 eV that HSE06 adds in 4 of the cells.\nIn r²SCAN the highest filled state lies 94% on O, with 35% in the two unmelted outer layers. In r²SCAN the lowest empty state lies 50% on O, 18% on Ta, 17% on Hf, 11% on Si, with 41% in the two unmelted outer layers. A state's shares are as our DFT code divides it among the atoms, and another division would give other shares.\nEnergy to take in a cation from Na₂O (space group 225, relaxed in r²SCAN in VASP) and Ta₂O₅ (space group 15, relaxed in r²SCAN in VASP): −0.98 ± 0.03 eV. It includes what the fast quench leaves in the glass.\nr²SCAN's root mean square force on the melted atoms was 0.30 eV/Å before it relaxed them. The largest force left in a cell has a median of 0.10 eV/Å, and is at most 3.08.", "run_times": ["melt and quench of 2 cells with the learned potential PET-MAD, 64 runs (160 atoms): 1,994 to 6,026 s each on 4 vCPUs (AMD EPYC, Intel Xeon).", "r²SCAN relaxation in our DFT code, 127 runs (160 atoms): 106 to 1,113 s each on 16 vCPUs (AMD EPYC, Intel Xeon).", "HSE06 single point in our DFT code, 4 runs (160 atoms): 590 to 739 s each on 16 vCPUs (AMD EPYC, Intel Xeon)."]}